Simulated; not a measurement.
{"formula": "La2RhCuZn4", "space_group": "Amm2", "property": "surface energy and work function", "of": {"face": "(0 0 1)", "terminations": ["half a plane of La, with La at 1.21 Å, 2 Zn at 2.13 Å and Rh at 2.63 Å beneath it as cut", "half a plane of La, with 2 Zn at 0.95 Å and Cu at 1.59 Å beneath it as cut"]}, "method": {"name": "r²SCAN on a slab", "program": "dft", "known_error": "In our r²SCAN tests, work functions were 0.2 eV too low on average and up to 0.7 (37 faces of 16 crystals), and five elements' mean surface energies within 21% of measurement; compounds' are untested."}, "notes": ["The surface stress is rough: in our test on one face of a metal, it went from 0.8 to 1.9 N/m with the mesh and the thickness.", "The cut leaves half of one plane on each side, and a face that ends in a whole plane can have very different values.", "The cut breaks 28.8 La–Zn (3.17 to 3.34 Å), 6.4 Zn–Zn (3.18 Å), 4.8 La–Rh (2.63 to 3.13 Å), 3.2 La–Cu (2.80 Å) and 3.2 La–La (3.89 Å) bonds per nm², for the two new faces together.", "The slab's two sides differ, so its energy and stress are their means, and any pair of numbers is in the order of the terminations.", "The slab is bare and stoichiometric. A learned potential (PET-OMat) chose its cut and starting positions, from which r²SCAN relaxed it, with its middle held. A reconstruction may have been missed, and no other thickness was tried."], "structure": {"cell": {"a": 7.386, "b": 4.233, "c": 9.88}, "sites": [["La", "2a", 0, 0, 0], ["La", "2b", 0.5, 0, 0.1224], ["Rh", "2a", 0, 0, 0.2666], ["Cu", "2b", 0.5, 0, 0.8387], ["Zn", "4c", 0.1989, 0, 0.7153], ["Zn", "4c", 0.3096, 0, 0.4043]], "relaxed_in": "r²SCAN", "starting_structure": "a calculated one from the Open Quantum Materials Database", "slab": {"atoms": 48, "thickness_A": 14.8, "surface_cell": {"a": 4.23, "b": 14.77, "gamma": 90.0}}}, "values": {"mean_surface_energy_J_per_m2": 1.1, "work_function_eV": [2.52, 3.13], "mean_tensile_surface_stress_averaged_over_directions_N_per_m": 1.0, "outer_atoms_move_out_from_slab_middle_A": [{"La": -0.18}, {"La": -0.14}]}, "ground_state": {"method": "r²SCAN", "program": "dft", "energy_above_hull_meV_per_atom": 16, "magnetic_order": "none"}, "notes_on_the_results": {"notes": ["Another cut of this face gives 1.06 J/m², as the mean of its two sides."]}, "run_times": {"this_property": ["The learned potential PET-OMat, first guess at the structure, which DFT may not use (8 atoms): 9 s on 4 vCPUs (Intel Xeon).", "The learned potential PET-OMat, screening and relaxations of candidate slabs, 3 runs (at most 112 atoms): from 30 s (1 face) to 4.0 min (14 faces) on 16 vCPUs (AMD EPYC), summing to 5.4 min.", "r²SCAN relaxation in a fixed cell, 5 runs (cell with vacuum): from 27 s (16 atoms, 81 k-points, 6 steps) to 1.8 min (32 atoms, 36 k-points, 7 steps) on 16 vCPUs, summing to 5.6 min.", "r²SCAN single point, 10 runs: from 29 s (8 atoms, 1,521 k-points) to 2.1 min (16 atoms, 169 k-points, cell with vacuum) on 16 vCPUs, summing to 12 min.", "Together these used 6.1 vCPU-hours.", "These runs were for 5 cuts of its faces together."]}}